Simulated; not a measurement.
{"formula": "C16H14CdN6S4", "space_group": "P-1", "property": "effective masses", "method": {"name": "r²SCAN+rVV10 without spin–orbit coupling or phonons, as the bare bands' conductivity masses, averaged over each edge's carriers at 300 K", "program": "The DFT code and BoltzTraP2 26.3.1"}, "notes": ["A carrier's mass is the harmonic mean over directions.", "The distance to the next band is the least at one k-point, among the states within 0.1 eV of the edge.", "A density-of-states mass gives the effective density of states at 300 K, and can lie under the conductivity mass where a band isn't parabolic.", "Values are capped at 50 mₑ. A heavier mass is only rough, and the interpolation's noise can make it far too light.", "Coordinates of k are in the reciprocal axes of the conventional cell.", "The remaining notes are on the crystal's structure and ground state.", "The gap in r²SCAN+rVV10 is typically 20 to 30% too narrow, by our tests."], "caution": "Some of these results are doubtful; see the notes after them.", "structure": {"cell": {"a": 5.803, "b": 9.196, "c": 10.673, "alpha": 105.42, "beta": 104.74, "gamma": 103.31}, "sites": [["Cd", "1a", 0, 0, 0], ["C", "2i", 0.0127, 0.4043, 0.7828], ["C", "2i", 0.046, 0.8998, 0.6955], ["C", "2i", 0.1072, 0.5047, 0.2755], ["C", "2i", 0.3649, 0.8097, 0.306], ["C", "2i", 0.3641, 0.5681, 0.3522], ["C", "2i", 0.4226, 0.7979, 0.9815], ["C", "2i", 0.4929, 0.7229, 0.3652], ["C", "2i", 0.504, 0.5239, 0.5761], ["N", "2i", 0.0418, 0.0352, 0.2264], ["N", "2i", 0.1182, 0.7444, 0.2348], ["N", "2i", 0.2712, 0.8532, 0.0089], ["H", "2i", 0.0307, 0.817, 0.197], ["H", "2i", 0, 0.3854, 0.2626], ["H", "2i", 0.2109, 0.4453, 0.843], ["H", "2i", 0.3112, 0.4982, 0.5773], ["H", "2i", 0.3075, 0.2237, 0.5765], ["H", "2i", 0.4505, 0.931, 0.3136], ["H", "2i", 0.4004, 0.3485, 0.3713], ["S", "2i", 0.1607, 0.8091, 0.5877], ["S", "2i", 0.3707, 0.2839, 0.0568]], "relaxed_in": "r²SCAN+rVV10", "starting_structure": "a measured one from the Crystallography Open Database"}, "values": {"electron_mass_mₑ": 9.7, "electron_masses_by_direction_mₑ": {"at 15° from b": 4.8, "at 18° from the normal to the ab plane": 11, "at 17° from a": "over 50"}, "electron_density_of_states_mass_mₑ": 8.7, "effective_density_of_conduction_states_at_300_K_per_cm3": 6.4e+20, "conduction_bottom_at": "zone-boundary point k = (0.5, −0.5, 0)", "distance_to_the_next_conduction_band_eV": 0.24, "hole_mass_mₑ": 10, "hole_masses_by_direction_mₑ": {"at 8° from a": 5.5, "at 19° from the normal to the ab plane": 14, "at 19° from [01−1]": 32}, "hole_density_of_states_mass_mₑ": 8.1, "effective_density_of_valence_states_at_300_K_per_cm3": 5.7e+20, "valence_top_at": "zone-boundary point k = (0.5, 0, −0.5)", "distance_to_the_next_valence_band_eV": 0.01}, "ground_state": {"method": "r²SCAN+rVV10", "program": "dft", "energy_above_hull_meV_per_atom": 215, "magnetic_order": "none"}, "notes_on_the_results": {"notes": ["Electrons, whose edge lies at the zone-boundary point k = (0.5, −0.5, 0): 4.83 mₑ at 15° from b, 10.6 at 18° from the normal to the ab plane and 140 at 17° from a, with a harmonic mean of 9.72. Their density-of-states mass, with all bands and valleys, is 8.70 mₑ. At the edge's own wavevector, the next band lies 0.46 eV higher. Among the states within 0.1 eV of the edge, that vertical distance falls to about 0.24 eV."], "on_the_method": {"known_error": "We have no test on bands as narrow as its electrons' and holes', whose masses depend strongly on the functional, and whose real carriers often hop as small polarons."}}, "run_times": {"this_property": ["r²SCAN+rVV10 single point with band energies, 5 runs (41 atoms, 24 k-points): from 10 s (bands at 14 k-points) to 37 s (bands at 293 k-points) on 16 vCPUs (AMD EPYC), summing to 2.1 min.", "BoltzTraP2, band interpolation and Boltzmann transport (41 atoms, 7 bands, 329 irreducible k-points): 8 s on 4 vCPUs (AMD EPYC).", "Together these used 35 vCPU-minutes."]}}